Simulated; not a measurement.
{"formula": "Tm4O4(BO3)Cl", "space_group": "P2_1/c", "property": "point defect", "of": {"defect": "F on O's site", "site": ["O", "4e", 0.0765, 0.6205, 0.5928]}, "method": {"name": "r²SCAN supercell at one k-point, searched from several starting structures in PBEsol, corrected for its size, and set against HSE06's band edges", "program": "VASP 6.6.1, with our DFT code for the band edges and the permittivity, and pydefect 0.10.1 for the correction"}, "notes": ["Aligned by the mean electrostatic potential, HSE06's valence-band top lies 0.73 eV below r²SCAN's, and its conduction-band bottom 0.27 eV above r²SCAN's, whose gap is 5.53 eV with the supercell's settings. The 4f electrons of Tm are held in the core, so any band edge, level or trapping that they would bring is left out. Unless it is said below, a deep level stays put while those edges move, so its depth changes by that edge's shift.", "The remaining notes are on the crystal's structure and ground state.", "Tm is calculated as trivalent, with its 4f electrons held in the core, so their moment and levels are left out. Its PAW file is pslibrary's, regenerated with an added f projector that was set by agreement with VASP.", "Tm's empty 4f level may really lie below the conduction band, and narrow the gap.", "The gap in r²SCAN is usually too narrow, unless a real 4f level lies inside it."], "caution": "Some of these results are doubtful; see the notes after them.", "values": {"host_band_gap_eV": 6.53, "stable_charges": null, "transition_levels": [{"charges": "+1/0", "above_valence_band_eV": null, "below_conduction_band_eV": null}, {"charges": "0/-1", "above_valence_band_eV": null, "below_conduction_band_eV": null}], "formation_energy_with_fermi_level_at_valence_band_top_eV": {"+1": -3.46, "0": null, "-1": 7.85}, "formation_energy_with_fermi_level_in_mid_gap_eV": -0.2, "growth_for_these_energies": {"favours_the_defect": "most", "chemical_potentials_from_elements_at_0_K_eV": {"F": -5.25, "O": -4.69}, "in_equilibrium_with": ["solid Tm₂O₃ from the Materials Project", "solid TmBO₃ (structure by analogy)", "solid B₆O from the Materials Project", "solid TmOF from the Materials Project"]}, "unpaired_electrons": {"+1": 0, "0": 1, "-1": 0}}, "structure": {"cell": {"a": 8.403, "b": 7.875, "c": 11.953, "beta": 118.92}, "sites": [["Tm", "4e", 0.0677, 0.1403, 0.4184], ["Tm", "4e", 0.0722, 0.6169, 0.4067], ["Tm", "4e", 0.295, 0.1239, 0.7768], ["Tm", "4e", 0.3178, 0.6147, 0.7778], ["B", "4e", 0.3701, 0.1317, 0.0859], ["O", "4e", 0.04, 0.1226, 0.5971], ["O", "4e", 0.0765, 0.6205, 0.5928], ["O", "4e", 0.1809, 0.1176, 0.2825], ["O", "4e", 0.1874, 0.6374, 0.2716], ["O", "4e", 0.2705, 0.1091, 0.9559], ["O", "4e", 0.3869, 0.2072, 0.6334], ["O", "4e", 0.4415, 0.5022, 0.6674], ["Cl", "4e", 0.3802, 0.6552, 0.0293]], "relaxed_in": "r²SCAN", "starting_structure": "a calculated one from the Materials Project"}, "ground_state": {"method": "r²SCAN", "program": "our DFT code", "energy_above_hull_meV_per_atom": 2, "magnetic_order_without_4f_moments": "none"}, "notes_on_the_results": {"notes": ["Charges from +1 to −1 were calculated, in a supercell of 104 atoms whose images lie 11.5 Å apart. There, at one mean-value k-point, away from Γ, VASP relaxed 13 defect structures with PBEsol, and then, with r²SCAN, the best at each charge that the defect held. A relaxation stops, often at its first step in the second functional, once it is predicted to gain under 4 meV more in the first or 8 meV in the second, and that gain is counted. One that runs out of steps may have up to 50 meV left. The size correction (after Kumagai and Oba) uses a static permittivity of 9.2 to 12.7 by axis. Of three sites it is on the one that is lowest at a charge of +1, by 0.34 and 1.26 eV in PBEsol. Its other charges were started only there, and on another site its levels may differ. Of the seven sites that O has, only three were calculated.", "The charges' crossing (+1/−1) lies 5.66 eV above the valence-band top.", "At a charge of +1, it has 4 Tm at 2.27 to 2.43 Å and 4 O at 2.58 to 2.69 Å, where O had 4 Tm at 2.16 to 2.25 Å and 4 O at 2.67 to 2.74 Å. At a charge of −1, it has 4 Tm at 2.23 to 2.70 Å and 5 O at 2.55 to 2.71 Å, where O had 4 Tm at 2.16 to 2.25 Å and 5 O at 2.67 to 2.90 Å. At a charge of 0 the defect has the localised electron. 27% of its orbital is on one B, with 22% on one Tm and 26% in all on three O nearby. The B's 3 bonds to O, of 1.37 Å, lengthen by 0.07 Å. The B moves 0.35 Å out of the plane of those three.", "The competing phases have Tm only as trivalent, so a real phase with another valence could raise the defect's least cost. These energies put the crystal 2 meV per atom above its competing phases of other formulas, which is within the functional's error, so it is taken as level with them, which narrows the chemical potentials' range or fixes them.", "The following capture's numbers are only for information, and aren't settled, since the energy of one of its two charges isn't. At a charge of 0 the defect can capture a hole from the valence-band top, which frees 5.22 eV. The atoms then move, by 4.0 amu^½ Å in mass-weighted distance, and give 2.16 eV to phonons, so the emission peaks at 3.06 eV. Of that relaxation, 0.32 eV is the correction for the cell's size, mostly for the ions' polarisation beyond it. The motion and its forces are only those within the cell. By the forces that set off that motion, the phonons' mean energy is 89 meV, and so the Huang–Rhys factor is 24. That makes the band 1.03 eV wide at half its height in the cold, and 1.06 eV at 300 K. The two states' parabolas cross 1.1 eV up, which is the classical barrier to capture without light. Any error in HSE06's gap passes into these energies.", "At a charge of 0 the electron is loosely trapped. In our tests such ones came out up to 1.1 eV deeper than in HSE06, so that charge's energy and levels aren't settled.", "These numbers aren't settled, and are only for information. The charges that came out stable are +1, 0 and −1. With the Fermi level at the valence-band top, the formation energy came out at 1.75 eV at a charge of 0. A localised carrier's energy is from an orbital of the distorted cell without it, and moves with its band edge from r²SCAN to HSE06. Counted from the valence-band top, the runs put the level (+1/0) at 5.22 eV and the level (0/−1) at 6.09 eV.", "Cl₂, F₂ and O₂ are taken as no richer than at 1000 K and 1 bar, and all else is at 0 K. With the Fermi level less than 3.46 eV above the valence-band top its energy is below zero, so it would form until it had pushed the Fermi level back.", "Only the nearest neighbours are listed, so longer bonds may be left out. HSE06 often makes so wide a gap too narrow, by a few tenths of an eV or, in the widest, by over 2 eV, so levels may lie further from one edge or both than is given, and one just inside the true gap may be missed. The edges' error also passes into the formation energies of charged states, and of those with a shallow or localised carrier."], "on_the_method": {"known_error": "Twenty donors' levels were 0.15 eV from measured ones on average, but the seven deeper than 0.1 eV were 0.4 off and the worst 1.4; formation energies were 0.5 eV off for Schottky and Frenkel pairs, nearly all in halides, and a like calculation of neutral oxygen vacancies was 0.8 eV off."}}, "run_times": {"this_property": ["Our DFT code, r²SCAN single point (52 atoms, 18 k-points): 16 s on 16 vCPUs (AMD EPYC).", "Our DFT code, HSE06 single point with band energies (52 atoms, 12 k-points, bands at 1 k-point): 3.5 min on 32 vCPUs (AMD EPYC).", "Our DFT code, r²SCAN single point with band energies (52 atoms, 30 k-points, bands at 4 k-points): 17 s on 16 vCPUs (AMD EPYC).", "Our DFT code, r²SCAN DFPT Γ-point phonons, permittivity and Born charges with their ground state (52 atoms, 18 k-points, 32-point k-mesh for the field's response in a reduced basis): 62 min on 16 vCPUs (AMD EPYC).", "pydefect, finite-size charge corrections, 19 runs: 2 to 7 s each on 4 vCPUs, summing to 55 s.", "Its runs, timed or not, include those on the perfect crystal, and any on an element, but not those behind its hull of competing phases."]}}